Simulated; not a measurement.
{"material": "amorphous CaHfO₃ on 4H-SiC", "family": "amorphous insulators on GaN and silicon carbide", "design": {"channel": "4H-SiC", "host": "Ca", "guest": "Hf", "share": 0.5, "nitrogen": 0}, "what": "one periodic stack of amorphous CaHfO₃ and 4H-SiC(0001), with two interfaces", "formula": "Ca19Hf19C120H24O69Si120", "method": "Quenched from the melt with the learned potential PET-MAD, and partly relaxed in r²SCAN with the channel's inner planes held. The barriers use this stack's line-up, HSE06 edges for the channel, and dielectric-dependent PBE0 edges for the vibrating glass. The channel is two mirrored halves, whose backs are capped with hydrogen and face each other across a gap.", "check_against_measurements": {"summary": "Barriers for holes were compared with 18 photoemission values from three groups, mostly of simple oxides on GaN. A change of insulator within one group's values was 0.63 eV off, against 1.03 eV for predicting no change, but among the metal oxides alone it was hardly better than predicting no change. Barriers for electrons failed the same check (1.6 eV off, no better than no change), and oxynitrides, the interface's own dipole and the other properties are unchecked.", "properties": {"barrier for holes": {"bar": "missed, with an error in a change of 0.63 eV, where 0.5 was allowed and predicting no change gives 1.03", "least_change_taken_as_resolved": "0.65 eV"}}, "failed": {"barrier for electrons": "an error in a change of 1.63 eV, against a bar of 0.50 and 1.60 for predicting no change"}}, "known_limit": "Against 12 measured cases on GaN and SiC, ten of this method's conduction edges were within about 0.8 eV, as often high as low. MgO's was about 3 eV too low, and that of an oxide of Al and Ti 1.5 eV too high. So a change in the barrier for electrons between insulators was no better than predicting none.", "caveats": ["By our own rule, a cell is partly crystallised if its cations' strongest Bragg peak is over half a perfect crystal's. Glassy ones have 0.15 to 0.4 of it, and some lie between.", "The hybrid's gaps of these glasses can miss those of real films by about 2 eV either way. Silica's is 9.9 eV against a measured 8.9 (Afanas'ev and Stesmans, 2000), and MgO's barriers on GaN are 2.3 eV for holes and 0.1 for electrons, against a measured 1.2 and 2.8 (Supardan and colleagues, 2019)."], "against_photoemission": "This very pair wasn't compared. In the check's Al₂Hf₂O₇ on 4H-SiC, the insulator's conduction edge over the channel's valence edge is 0.24 eV below one group's measured value, and the barrier for holes is 1.01 eV above one group's measured value. In the check's HfO₂ on 4H-SiC, the insulator's conduction edge over the channel's valence edge is 0.23 eV above one group's measured value, and the barrier for holes is 0.57 eV above one group's measured value. This design may miss by another amount.", "quench_ps": 13.8, "partly_crystallised": false, "strongest_bragg_peak_of_the_cations": 0.255, "barriers_ev": {"electrons": -0.06, "holes": 2.867}, "r2scan_gap_at_one_k_point_ev": 2.04, "largest_force_left_ev_angstrom": 0.1, "structure_from_learned_potential": {"lattice_angstrom": [[9.228, 5.328, 0.0], [-9.228, 5.328, 0.0], [0.0, 0.0, 46.379]], "sites_fractional": [["Si", 0.9998, 0.4999, 0.5893], ["Si", 0.1662, 0.8328, 0.5905], ["Si", 0.0016, 0.0008, 0.5905], ["Si", 0.166, 0.3335, 0.5913], ["Si", 0.3327, 0.6631, 0.5914], ["Si", 0.333, 0.1673, 0.5912], ["Si", 0.4993, 0.4922, 0.5925], ["Si", 0.668, 0.8342, 0.5921], ["Si", 0.4976, 0.9992, 0.5932], ["Si", 0.6653, 0.3328, 0.5894], ["Si", 0.8334, 0.6697, 0.5907], ["Si", 0.8296, 0.1662, 0.5911], ["C", 0.1675, 0.6657, 0.5772], ["C", 0.3326, 0.9998, 0.578], ["C", 0.1668, 0.1678, 0.5775], ["C", 0.3348, 0.4979, 0.5779], ["C", 0.4999, 0.8326, 0.5788], ["C", 0.4994, 0.3313, 0.5766], ["C", 0.6642, 0.665, 0.5785], ["C", 0.8329, 0.0002, 0.5779], ["C", 0.6637, 0.1649, 0.5773], ["C", 0.8335, 0.5018, 0.5773], ["C", 0.9999, 0.8335, 0.5768], ["C", 0.9986, 0.3324, 0.5774], ["Si", 0.1671, 0.6666, 0.5365], ["Si", 0.3335, 0.0002, 0.537], ["Si", 0.1668, 0.167, 0.5368], ["Si", 0.3339, 0.4996, 0.537], ["Si", 0.5001, 0.8333, 0.5374], ["Si", 0.4995, 0.3329, 0.5364], ["Si", 0.6657, 0.6663, 0.5372], ["Si", 0.8329, 0.9999, 0.5369], ["Si", 0.6655, 0.1658, 0.5367], ["Si", 0.8333, 0.5005, 0.5364], ["Si", 1.0, 0.8335, 0.5364], ["Si", 0.9998, 0.333, 0.5366], ["C", 0.1667, 0.5, 0.5231], ["C", 0.3333, 0.8333, 0.5231], ["C", 0.1667, 1.0, 0.5231], ["C", 0.3333, 0.3333, 0.5231], ["C", 0.5, 0.6667, 0.5231], ["C", 0.5, 0.1667, 0.5231], ["C", 0.6667, 0.5, 0.5231], ["C", 0.8333, 0.8333, 0.5231], ["C", 0.6667, 1.0, 0.5231], ["C", 0.8333, 0.3333, 0.5231], ["C", 0.0, 0.6667, 0.5231], ["C", 0.0, 0.1667, 0.5231], ["Si", 0.1667, 0.5, 0.4823], ["Si", 0.3333, 0.8333, 0.4823], ["Si", 0.1667, 1.0, 0.4823], ["Si", 0.3333, 0.3333, 0.4823], ["Si", 0.5, 0.6667, 0.4823], ["Si", 0.5, 0.1667, 0.4823], ["Si", 0.6667, 0.5, 0.4823], ["Si", 0.8333, 0.8333, 0.4823], ["Si", 0.6667, 1.0, 0.4823], ["Si", 0.8333, 0.3333, 0.4823], ["Si", 0.0, 0.6667, 0.4823], ["Si", 0.0, 0.1667, 0.4823], ["C", 0.1667, 0.6667, 0.4687], ["C", 0.3333, 0.0, 0.4687], ["C", 0.1667, 0.1667, 0.4687], ["C", 0.3333, 0.5, 0.4687], ["C", 0.5, 0.8333, 0.4687], ["C", 0.5, 0.3333, 0.4687], ["C", 0.6667, 0.6667, 0.4687], ["C", 0.8333, 0.0, 0.4687], ["C", 0.6667, 0.1667, 0.4687], ["C", 0.8333, 0.5, 0.4687], ["C", 0.0, 0.8333, 0.4687], ["C", 0.0, 0.3333, 0.4687], ["Si", 0.1667, 0.6667, 0.428], ["Si", 0.3333, 0.0, 0.428], ["Si", 0.1667, 0.1667, 0.428], ["Si", 0.3333, 0.5, 0.428], ["Si", 0.5, 0.8333, 0.428], ["Si", 0.5, 0.3333, 0.428], ["Si", 0.6667, 0.6667, 0.428], ["Si", 0.8333, 0.0, 0.428], ["Si", 0.6667, 0.1667, 0.428], ["Si", 0.8333, 0.5, 0.428], ["Si", 0.0, 0.8333, 0.428], ["Si", 0.0, 0.3333, 0.428], ["C", 1.0, 0.5, 0.4146], ["C", 0.1667, 0.8333, 0.4146], ["C", 0.0, 0.0, 0.4146], ["C", 0.1667, 0.3333, 0.4146], ["C", 0.3333, 0.6667, 0.4146], ["C", 0.3333, 0.1667, 0.4146], ["C", 0.5, 0.5, 0.4146], ["C", 0.6667, 0.8333, 0.4146], ["C", 0.5, 1.0, 0.4146], ["C", 0.6667, 0.3333, 0.4146], ["C", 0.8333, 0.6667, 0.4146], ["C", 0.8333, 0.1667, 0.4146], ["Si", 1.0, 0.5, 0.3737], ["Si", 0.1667, 0.8333, 0.3737], ["Si", 0.0, 0.0, 0.3737], ["Si", 0.1667, 0.3333, 0.3737], ["Si", 0.3333, 0.6667, 0.3737], ["Si", 0.3333, 0.1667, 0.3737], ["Si", 0.5, 0.5, 0.3737], ["Si", 0.6667, 0.8333, 0.3737], ["Si", 0.5, 1.0, 0.3737], ["Si", 0.6667, 0.3333, 0.3737], ["Si", 0.8333, 0.6667, 0.3737], ["Si", 0.8333, 0.1667, 0.3737], ["C", 0.1667, 0.6667, 0.3601], ["C", 0.3333, 0.0, 0.3601], ["C", 0.1667, 0.1667, 0.3601], ["C", 0.3333, 0.5, 0.3601], ["C", 0.5, 0.8333, 0.3601], ["C", 0.5, 0.3333, 0.3601], ["C", 0.6667, 0.6667, 0.3601], ["C", 0.8333, 0.0, 0.3601], ["C", 0.6667, 0.1667, 0.3601], ["C", 0.8333, 0.5, 0.3601], ["C", 0.0, 0.8333, 0.3601], ["C", 0.0, 0.3333, 0.3601], ["H", 0.1667, 0.6667, 0.337], ["H", 0.3333, 0.0, 0.337], ["H", 0.1667, 0.1667, 0.337], ["H", 0.3333, 0.5, 0.337], ["H", 0.5, 0.8333, 0.337], ["H", 0.5, 0.3333, 0.337], ["H", 0.6667, 0.6667, 0.337], ["H", 0.8333, 0.0, 0.337], ["H", 0.6667, 0.1667, 0.337], ["H", 0.8333, 0.5, 0.337], ["H", 0.0, 0.8333, 0.337], ["H", 0.0, 0.3333, 0.337], ["Si", 0.0073, 0.5013, 0.9995], ["Si", 0.1637, 0.8346, 0.9994], ["Si", 0.9983, 0.0036, 0.9994], ["Si", 0.1664, 0.3328, 1.0], ["Si", 0.3321, 0.6648, 0.9996], ["Si", 0.3339, 0.1651, 0.0005], ["Si", 0.4982, 0.4967, 0.0008], ["Si", 0.664, 0.8353, 0.9989], ["Si", 0.5034, 0.0063, 0.0003], ["Si", 0.6646, 0.3347, 0.0013], ["Si", 0.8321, 0.6731, 0.9978], ["Si", 0.8313, 0.1735, 0.9995], ["C", 0.1678, 0.6691, 0.0134], ["C", 0.333, 0.9992, 0.0135], ["C", 0.1673, 0.1674, 0.0133], ["C", 0.3326, 0.4995, 0.0137], ["C", 0.4982, 0.8349, 0.0127], ["C", 0.4987, 0.3326, 0.0147], ["C", 0.6649, 0.6676, 0.0127], ["C", 0.8307, 0.0028, 0.0129], ["C", 0.666, 0.1702, 0.0147], ["C", 0.8365, 0.5043, 0.0115], ["C", 0.9978, 0.8354, 0.013], ["C", 0.0019, 0.3345, 0.0137], ["Si", 0.1669, 0.6671, 0.0541], ["Si", 0.3332, 0.9997, 0.0542], ["Si", 0.1666, 0.1667, 0.0541], ["Si", 0.333, 0.4999, 0.0543], ["Si", 0.4997, 0.8336, 0.0539], ["Si", 0.4996, 0.333, 0.0548], ["Si", 0.6668, 0.6672, 0.0538], ["Si", 0.8327, 0.0004, 0.0537], ["Si", 0.6665, 0.167, 0.0547], ["Si", 0.8344, 0.5014, 0.0535], ["Si", 0.9992, 0.8334, 0.0538], ["Si", 0.0004, 0.3334, 0.0542], ["C", 0.1667, 0.5, 0.0677], ["C", 0.3333, 0.8333, 0.0677], ["C", 0.1667, 1.0, 0.0677], ["C", 0.3333, 0.3333, 0.0677], ["C", 0.5, 0.6667, 0.0677], ["C", 0.5, 0.1667, 0.0677], ["C", 0.6667, 0.5, 0.0677], ["C", 0.8333, 0.8333, 0.0677], ["C", 0.6667, 1.0, 0.0677], ["C", 0.8333, 0.3333, 0.0677], ["C", 0.0, 0.6667, 0.0677], ["C", 0.0, 0.1667, 0.0677], ["Si", 0.1667, 0.5, 0.1086], ["Si", 0.3333, 0.8333, 0.1086], ["Si", 0.1667, 1.0, 0.1086], ["Si", 0.3333, 0.3333, 0.1086], ["Si", 0.5, 0.6667, 0.1086], ["Si", 0.5, 0.1667, 0.1086], ["Si", 0.6667, 0.5, 0.1086], ["Si", 0.8333, 0.8333, 0.1086], ["Si", 0.6667, 1.0, 0.1086], ["Si", 0.8333, 0.3333, 0.1086], ["Si", 0.0, 0.6667, 0.1086], ["Si", 0.0, 0.1667, 0.1086], ["C", 0.1667, 0.6667, 0.1222], ["C", 0.3333, 0.0, 0.1222], ["C", 0.1667, 0.1667, 0.1222], ["C", 0.3333, 0.5, 0.1222], ["C", 0.5, 0.8333, 0.1222], ["C", 0.5, 0.3333, 0.1222], ["C", 0.6667, 0.6667, 0.1222], ["C", 0.8333, 0.0, 0.1222], ["C", 0.6667, 0.1667, 0.1222], ["C", 0.8333, 0.5, 0.1222], ["C", 0.0, 0.8333, 0.1222], ["C", 0.0, 0.3333, 0.1222], ["Si", 0.1667, 0.6667, 0.1629], ["Si", 0.3333, 0.0, 0.1629], ["Si", 0.1667, 0.1667, 0.1629], ["Si", 0.3333, 0.5, 0.1629], ["Si", 0.5, 0.8333, 0.1629], ["Si", 0.5, 0.3333, 0.1629], ["Si", 0.6667, 0.6667, 0.1629], ["Si", 0.8333, 0.0, 0.1629], ["Si", 0.6667, 0.1667, 0.1629], ["Si", 0.8333, 0.5, 0.1629], ["Si", 0.0, 0.8333, 0.1629], ["Si", 0.0, 0.3333, 0.1629], ["C", 1.0, 0.5, 0.1763], ["C", 0.1667, 0.8333, 0.1763], ["C", 0.0, 0.0, 0.1763], ["C", 0.1667, 0.3333, 0.1763], ["C", 0.3333, 0.6667, 0.1763], ["C", 0.3333, 0.1667, 0.1763], ["C", 0.5, 0.5, 0.1763], ["C", 0.6667, 0.8333, 0.1763], ["C", 0.5, 1.0, 0.1763], ["C", 0.6667, 0.3333, 0.1763], ["C", 0.8333, 0.6667, 0.1763], ["C", 0.8333, 0.1667, 0.1763], ["Si", 1.0, 0.5, 0.2172], ["Si", 0.1667, 0.8333, 0.2172], ["Si", 0.0, 0.0, 0.2172], ["Si", 0.1667, 0.3333, 0.2172], ["Si", 0.3333, 0.6667, 0.2172], ["Si", 0.3333, 0.1667, 0.2172], ["Si", 0.5, 0.5, 0.2172], ["Si", 0.6667, 0.8333, 0.2172], ["Si", 0.5, 1.0, 0.2172], ["Si", 0.6667, 0.3333, 0.2172], ["Si", 0.8333, 0.6667, 0.2172], ["Si", 0.8333, 0.1667, 0.2172], ["C", 0.1667, 0.6667, 0.2308], ["C", 0.3333, 0.0, 0.2308], ["C", 0.1667, 0.1667, 0.2308], ["C", 0.3333, 0.5, 0.2308], ["C", 0.5, 0.8333, 0.2308], ["C", 0.5, 0.3333, 0.2308], ["C", 0.6667, 0.6667, 0.2308], ["C", 0.8333, 0.0, 0.2308], ["C", 0.6667, 0.1667, 0.2308], ["C", 0.8333, 0.5, 0.2308], ["C", 0.0, 0.8333, 0.2308], ["C", 0.0, 0.3333, 0.2308], ["H", 0.1667, 0.6667, 0.2538], ["H", 0.3333, 0.0, 0.2538], ["H", 0.1667, 0.1667, 0.2538], ["H", 0.3333, 0.5, 0.2538], ["H", 0.5, 0.8333, 0.2538], ["H", 0.5, 0.3333, 0.2538], ["H", 0.6667, 0.6667, 0.2538], ["H", 0.8333, 0.0, 0.2538], ["H", 0.6667, 0.1667, 0.2538], ["H", 0.8333, 0.5, 0.2538], ["H", 0.0, 0.8333, 0.2538], ["H", 0.0, 0.3333, 0.2538], ["O", 0.3508, 0.493, 0.9183], ["Ca", 0.0256, 0.8804, 0.9326], ["O", 0.0827, 0.636, 0.7699], ["Ca", 0.847, 0.5018, 0.9424], ["O", 0.9348, 0.141, 0.833], ["O", 0.4903, 0.4786, 0.9656], ["O", 0.7783, 0.5962, 0.738], ["Ca", 0.2278, 0.0418, 0.7221], ["O", 0.1499, 0.6552, 0.6738], ["O", 0.3905, 0.2148, 0.8505], ["Hf", 0.8546, 0.8662, 0.6564], ["O", 0.5847, 0.4894, 0.8129], ["O", 0.4558, 0.4261, 0.7399], ["O", 0.6567, 0.8337, 0.9636], ["O", 0.2734, 0.0675, 0.7734], ["O", 0.3064, 0.4702, 0.6822], ["O", 0.1885, 0.1678, 0.9086], ["Ca", 0.0013, 0.145, 0.8805], ["O", 0.5018, 0.4722, 0.6277], ["Hf", 0.503, 0.2967, 0.6565], ["Ca", 0.5033, 0.6456, 0.6551], ["Ca", 0.9161, 0.7735, 0.8674], ["O", 0.0043, 0.9986, 0.6255], ["O", 0.344, 0.1414, 0.6805], ["O", 0.6694, 0.3406, 0.6251], ["Hf", 0.5834, 0.3319, 0.8334], ["O", 0.7575, 0.3141, 0.8472], ["Hf", 0.6647, 0.9472, 0.7616], ["Hf", 0.2706, 0.3957, 0.7241], ["O", 0.4746, 0.2864, 0.9138], ["Ca", 0.3381, 0.8413, 0.9409], ["Ca", 0.6111, 0.6548, 0.9354], ["O", 0.8179, 0.1744, 0.6262], ["O", 0.6869, 0.0503, 0.7265], ["O", 0.1952, 0.6649, 0.9113], ["Hf", 0.9026, 0.4321, 0.8801], ["Ca", 0.9126, 0.178, 0.7127], ["O", 0.8826, 0.0383, 0.6747], ["O", 0.0263, 0.3625, 0.9004], ["O", 0.8225, 0.1896, 0.9653], ["O", 0.4258, 0.0185, 0.9049], ["O", 0.6795, 0.8376, 0.6281], ["Hf", 0.3749, 0.7672, 0.7232], ["O", 0.0556, 0.591, 0.8536], ["O", 0.1488, 0.9176, 0.88], ["O", 0.6553, 0.3341, 0.9658], ["Hf", 0.1714, 0.4956, 0.6559], ["O", 0.9956, 0.4997, 0.6259], ["O", 0.3374, 0.1785, 0.6263], ["Hf", 0.3296, 0.3168, 0.939], ["Hf", 0.9959, 0.6759, 0.6528], ["O", 0.0085, 0.8348, 0.6771], ["Ca", 0.3905, 0.3225, 0.7825], ["O", 0.5146, 0.0246, 0.9646], ["O", 0.9583, 0.4245, 0.8049], ["O", 0.1366, 0.1941, 0.7142], ["Hf", 0.8245, 0.3312, 0.6525], ["Hf", 0.3181, 0.113, 0.8876], ["Hf", 0.1736, 0.4988, 0.9329], ["O", 0.3427, 0.1687, 0.9651], ["Ca", 0.2555, 0.7848, 0.8711], ["O", 0.8581, 0.5783, 0.8956], ["Hf", 0.6265, 0.6088, 0.7177], ["O", 0.9295, 0.7283, 0.818], ["O", 0.6415, 0.2164, 0.675], ["O", 0.9962, 0.0108, 0.9645], ["O", 0.9176, 0.3913, 0.7324], ["Hf", 0.0631, 0.6579, 0.8122], ["Hf", 0.0436, 0.4255, 0.7651], ["O", 0.5575, 0.737, 0.74], ["O", 0.7453, 0.2861, 0.9102], ["O", 0.1612, 0.3398, 0.6266], ["O", 0.1583, 0.8204, 0.6255], ["Ca", 0.3197, 0.9137, 0.6636], ["O", 0.6958, 0.7375, 0.6838], ["O", 0.2215, 0.5558, 0.7324], ["O", 0.1593, 0.8368, 0.9644], ["O", 0.2671, 0.8392, 0.8193], ["O", 0.4941, 0.9965, 0.628], ["O", 0.1759, 0.3369, 0.9638], ["O", 0.8428, 0.6839, 0.6264], ["Ca", 0.6488, 0.9981, 0.6632], ["O", 0.6233, 0.0279, 0.801], ["O", 0.8682, 0.9153, 0.9001], ["O", 0.8862, 0.1906, 0.7741], ["Ca", 0.0196, 0.6411, 0.7202], ["O", 0.4557, 0.8127, 0.6842], ["Hf", 0.816, 0.2049, 0.8137], ["Ca", 0.0214, 0.0899, 0.7874], ["Ca", 0.8251, 0.0249, 0.9403], ["O", 0.5363, 0.2169, 0.7991], ["O", 0.9914, 0.3367, 0.6741], ["Ca", 0.7606, 0.6751, 0.7845], ["O", 0.8182, 0.9004, 0.7733], ["O", 0.0273, 0.4999, 0.9641], ["O", 0.3249, 0.6527, 0.9643], ["O", 0.3225, 0.6456, 0.6267], ["O", 0.8558, 0.506, 0.6772], ["O", 0.567, 0.4419, 0.6884], ["O", 0.2467, 0.8481, 0.7169], ["Ca", 0.7009, 0.3505, 0.7164], ["Ca", 0.1454, 0.1685, 0.6596], ["O", 0.8261, 0.6801, 0.9619], ["Hf", 0.5729, 0.1874, 0.934], ["Hf", 0.3986, 0.9947, 0.7913], ["O", 0.1834, 0.3385, 0.7675], ["O", 0.4379, 0.8893, 0.761]]}, "structure_after_r2scan": {"lattice_angstrom": [[9.228, 5.328, 0.0], [-9.228, 5.328, 0.0], [0.0, 0.0, 46.379]], "sites_fractional": [["Si", 0.0009, 0.4994, 0.589], ["Si", 0.1676, 0.8325, 0.5903], ["Si", 0.0031, 0.0004, 0.5903], ["Si", 0.1668, 0.3329, 0.591], ["Si", 0.334, 0.6626, 0.5914], ["Si", 0.3343, 0.1668, 0.5911], ["Si", 0.5002, 0.4918, 0.5922], ["Si", 0.6694, 0.8337, 0.592], ["Si", 0.4989, 0.9986, 0.5931], ["Si", 0.6665, 0.3324, 0.5892], ["Si", 0.8345, 0.6692, 0.5905], ["Si", 0.8308, 0.1654, 0.5908], ["C", 0.1687, 0.6654, 0.5772], ["C", 0.3338, 0.9995, 0.578], ["C", 0.168, 0.1675, 0.5775], ["C", 0.3356, 0.4976, 0.5779], ["C", 0.501, 0.8321, 0.579], ["C", 0.5005, 0.3307, 0.5766], ["C", 0.6653, 0.6647, 0.5785], ["C", 0.8341, 0.9998, 0.5779], ["C", 0.6648, 0.1645, 0.5773], ["C", 0.8344, 0.5014, 0.5773], ["C", 0.0011, 0.8331, 0.5768], ["C", 0.9994, 0.3318, 0.5773], ["Si", 0.1673, 0.6665, 0.5365], ["Si", 0.3337, 0.0001, 0.537], ["Si", 0.1671, 0.1669, 0.5367], ["Si", 0.3341, 0.4995, 0.537], ["Si", 0.5003, 0.8331, 0.5374], ["Si", 0.4997, 0.3327, 0.5364], ["Si", 0.6659, 0.6662, 0.5371], ["Si", 0.8331, 0.9998, 0.5369], ["Si", 0.6656, 0.1656, 0.5367], ["Si", 0.8335, 0.5005, 0.5363], ["Si", 0.0002, 0.8334, 0.5364], ["Si", 0.9998, 0.3328, 0.5365], ["C", 0.1667, 0.5, 0.5231], ["C", 0.3333, 0.8333, 0.5231], ["C", 0.1667, 1.0, 0.5231], ["C", 0.3333, 0.3333, 0.5231], ["C", 0.5, 0.6667, 0.5231], ["C", 0.5, 0.1667, 0.5231], ["C", 0.6667, 0.5, 0.5231], ["C", 0.8333, 0.8333, 0.5231], ["C", 0.6667, 1.0, 0.5231], ["C", 0.8333, 0.3333, 0.5231], ["C", 0.0, 0.6667, 0.5231], ["C", 0.0, 0.1667, 0.5231], ["Si", 0.1667, 0.5, 0.4823], ["Si", 0.3333, 0.8333, 0.4823], ["Si", 0.1667, 1.0, 0.4823], ["Si", 0.3333, 0.3333, 0.4823], ["Si", 0.5, 0.6667, 0.4823], ["Si", 0.5, 0.1667, 0.4823], ["Si", 0.6667, 0.5, 0.4823], ["Si", 0.8333, 0.8333, 0.4823], ["Si", 0.6667, 1.0, 0.4823], ["Si", 0.8333, 0.3333, 0.4823], ["Si", 0.0, 0.6667, 0.4823], ["Si", 0.0, 0.1667, 0.4823], ["C", 0.1667, 0.6667, 0.4687], ["C", 0.3333, 0.0, 0.4687], ["C", 0.1667, 0.1667, 0.4687], ["C", 0.3333, 0.5, 0.4687], ["C", 0.5, 0.8333, 0.4687], ["C", 0.5, 0.3333, 0.4687], ["C", 0.6667, 0.6667, 0.4687], ["C", 0.8333, 0.0, 0.4687], ["C", 0.6667, 0.1667, 0.4687], ["C", 0.8333, 0.5, 0.4687], ["C", 0.0, 0.8333, 0.4687], ["C", 0.0, 0.3333, 0.4687], ["Si", 0.1667, 0.6667, 0.428], ["Si", 0.3333, 0.0, 0.428], ["Si", 0.1667, 0.1667, 0.428], ["Si", 0.3333, 0.5, 0.428], ["Si", 0.5, 0.8333, 0.428], ["Si", 0.5, 0.3333, 0.428], ["Si", 0.6667, 0.6667, 0.428], ["Si", 0.8333, 0.0, 0.428], ["Si", 0.6667, 0.1667, 0.428], ["Si", 0.8333, 0.5, 0.428], ["Si", 0.0, 0.8333, 0.428], ["Si", 0.0, 0.3333, 0.428], ["C", 1.0, 0.5, 0.4146], ["C", 0.1667, 0.8333, 0.4146], ["C", 0.0, 0.0, 0.4146], ["C", 0.1667, 0.3333, 0.4146], ["C", 0.3333, 0.6667, 0.4146], ["C", 0.3333, 0.1667, 0.4146], ["C", 0.5, 0.5, 0.4146], ["C", 0.6667, 0.8333, 0.4146], ["C", 0.5, 1.0, 0.4146], ["C", 0.6667, 0.3333, 0.4146], ["C", 0.8333, 0.6667, 0.4146], ["C", 0.8333, 0.1667, 0.4146], ["Si", 1.0, 0.5, 0.3737], ["Si", 0.1667, 0.8333, 0.3737], ["Si", 0.0, 0.0, 0.3737], ["Si", 0.1667, 0.3333, 0.3737], ["Si", 0.3333, 0.6667, 0.3737], ["Si", 0.3333, 0.1667, 0.3737], ["Si", 0.5, 0.5, 0.3737], ["Si", 0.6667, 0.8333, 0.3737], ["Si", 0.5, 1.0, 0.3737], ["Si", 0.6667, 0.3333, 0.3737], ["Si", 0.8333, 0.6667, 0.3737], ["Si", 0.8333, 0.1667, 0.3737], ["C", 0.1667, 0.6667, 0.3601], ["C", 0.3333, 0.0, 0.3601], ["C", 0.1667, 0.1667, 0.3601], ["C", 0.3333, 0.5, 0.3601], ["C", 0.5, 0.8333, 0.3601], ["C", 0.5, 0.3333, 0.3601], ["C", 0.6667, 0.6667, 0.3601], ["C", 0.8333, 0.0, 0.3601], ["C", 0.6667, 0.1667, 0.3601], ["C", 0.8333, 0.5, 0.3601], ["C", 0.0, 0.8333, 0.3601], ["C", 0.0, 0.3333, 0.3601], ["H", 0.1667, 0.6667, 0.337], ["H", 0.3333, 0.0, 0.337], ["H", 0.1667, 0.1667, 0.337], ["H", 0.3333, 0.5, 0.337], ["H", 0.5, 0.8333, 0.337], ["H", 0.5, 0.3333, 0.337], ["H", 0.6667, 0.6667, 0.337], ["H", 0.8333, 0.0, 0.337], ["H", 0.6667, 0.1667, 0.337], ["H", 0.8333, 0.5, 0.337], ["H", 0.0, 0.8333, 0.337], ["H", 0.0, 0.3333, 0.337], ["Si", 0.0073, 0.5, 0.9988], ["Si", 0.1638, 0.833, 0.9994], ["Si", 0.9987, 0.0035, 0.9998], ["Si", 0.1675, 0.3312, 0.9997], ["Si", 0.3332, 0.6645, 1.0], ["Si", 0.3306, 0.1629, 0.0015], ["Si", 0.4989, 0.4962, 0.0017], ["Si", 0.6643, 0.8364, 0.9987], ["Si", 0.5007, 0.0051, 0.0012], ["Si", 0.6663, 0.3363, 0.0013], ["Si", 0.8317, 0.6729, 0.9981], ["Si", 0.8262, 0.1696, 0.9986], ["C", 0.1676, 0.6673, 0.0132], ["C", 0.331, 0.9977, 0.014], ["C", 0.1658, 0.1669, 0.014], ["C", 0.3324, 0.4986, 0.0137], ["C", 0.4986, 0.8347, 0.0129], ["C", 0.4987, 0.3312, 0.0147], ["C", 0.6647, 0.6683, 0.0128], ["C", 0.8305, 0.0028, 0.0125], ["C", 0.6656, 0.1702, 0.0146], ["C", 0.8377, 0.5049, 0.0116], ["C", 0.9982, 0.8353, 0.0129], ["C", 0.9995, 0.3313, 0.0124], ["Si", 0.1667, 0.6668, 0.054], ["Si", 0.3327, 0.9992, 0.0545], ["Si", 0.1662, 0.1668, 0.0544], ["Si", 0.3328, 0.4995, 0.0544], ["Si", 0.4997, 0.8334, 0.054], ["Si", 0.4996, 0.3325, 0.0548], ["Si", 0.6667, 0.6675, 0.0539], ["Si", 0.8326, 0.0006, 0.0536], ["Si", 0.6666, 0.1672, 0.0547], ["Si", 0.8349, 0.5015, 0.0535], ["Si", 0.9994, 0.8334, 0.0538], ["Si", 0.9998, 0.3325, 0.0537], ["C", 0.1667, 0.5, 0.0677], ["C", 0.3333, 0.8333, 0.0677], ["C", 0.1667, 1.0, 0.0677], ["C", 0.3333, 0.3333, 0.0677], ["C", 0.5, 0.6667, 0.0677], ["C", 0.5, 0.1667, 0.0677], ["C", 0.6667, 0.5, 0.0677], ["C", 0.8333, 0.8333, 0.0677], ["C", 0.6667, 1.0, 0.0677], ["C", 0.8333, 0.3333, 0.0677], ["C", 0.0, 0.6667, 0.0677], ["C", 0.0, 0.1667, 0.0677], ["Si", 0.1667, 0.5, 0.1086], ["Si", 0.3333, 0.8333, 0.1086], ["Si", 0.1667, 1.0, 0.1086], ["Si", 0.3333, 0.3333, 0.1086], ["Si", 0.5, 0.6667, 0.1086], ["Si", 0.5, 0.1667, 0.1086], ["Si", 0.6667, 0.5, 0.1086], ["Si", 0.8333, 0.8333, 0.1086], ["Si", 0.6667, 1.0, 0.1086], ["Si", 0.8333, 0.3333, 0.1086], ["Si", 0.0, 0.6667, 0.1086], ["Si", 0.0, 0.1667, 0.1086], ["C", 0.1667, 0.6667, 0.1222], ["C", 0.3333, 0.0, 0.1222], ["C", 0.1667, 0.1667, 0.1222], ["C", 0.3333, 0.5, 0.1222], ["C", 0.5, 0.8333, 0.1222], ["C", 0.5, 0.3333, 0.1222], ["C", 0.6667, 0.6667, 0.1222], ["C", 0.8333, 0.0, 0.1222], ["C", 0.6667, 0.1667, 0.1222], ["C", 0.8333, 0.5, 0.1222], ["C", 0.0, 0.8333, 0.1222], ["C", 0.0, 0.3333, 0.1222], ["Si", 0.1667, 0.6667, 0.1629], ["Si", 0.3333, 0.0, 0.1629], ["Si", 0.1667, 0.1667, 0.1629], ["Si", 0.3333, 0.5, 0.1629], ["Si", 0.5, 0.8333, 0.1629], ["Si", 0.5, 0.3333, 0.1629], ["Si", 0.6667, 0.6667, 0.1629], ["Si", 0.8333, 0.0, 0.1629], ["Si", 0.6667, 0.1667, 0.1629], ["Si", 0.8333, 0.5, 0.1629], ["Si", 0.0, 0.8333, 0.1629], ["Si", 0.0, 0.3333, 0.1629], ["C", 1.0, 0.5, 0.1763], ["C", 0.1667, 0.8333, 0.1763], ["C", 0.0, 0.0, 0.1763], ["C", 0.1667, 0.3333, 0.1763], ["C", 0.3333, 0.6667, 0.1763], ["C", 0.3333, 0.1667, 0.1763], ["C", 0.5, 0.5, 0.1763], ["C", 0.6667, 0.8333, 0.1763], ["C", 0.5, 1.0, 0.1763], ["C", 0.6667, 0.3333, 0.1763], ["C", 0.8333, 0.6667, 0.1763], ["C", 0.8333, 0.1667, 0.1763], ["Si", 1.0, 0.5, 0.2172], ["Si", 0.1667, 0.8333, 0.2172], ["Si", 0.0, 0.0, 0.2172], ["Si", 0.1667, 0.3333, 0.2172], ["Si", 0.3333, 0.6667, 0.2172], ["Si", 0.3333, 0.1667, 0.2172], ["Si", 0.5, 0.5, 0.2172], ["Si", 0.6667, 0.8333, 0.2172], ["Si", 0.5, 1.0, 0.2172], ["Si", 0.6667, 0.3333, 0.2172], ["Si", 0.8333, 0.6667, 0.2172], ["Si", 0.8333, 0.1667, 0.2172], ["C", 0.1667, 0.6667, 0.2308], ["C", 0.3333, 0.0, 0.2308], ["C", 0.1667, 0.1667, 0.2308], ["C", 0.3333, 0.5, 0.2308], ["C", 0.5, 0.8333, 0.2308], ["C", 0.5, 0.3333, 0.2308], ["C", 0.6667, 0.6667, 0.2308], ["C", 0.8333, 0.0, 0.2308], ["C", 0.6667, 0.1667, 0.2308], ["C", 0.8333, 0.5, 0.2308], ["C", 0.0, 0.8333, 0.2308], ["C", 0.0, 0.3333, 0.2308], ["H", 0.1667, 0.6667, 0.2538], ["H", 0.3333, 0.0, 0.2538], ["H", 0.1667, 0.1667, 0.2538], ["H", 0.3333, 0.5, 0.2538], ["H", 0.5, 0.8333, 0.2538], ["H", 0.5, 0.3333, 0.2538], ["H", 0.6667, 0.6667, 0.2538], ["H", 0.8333, 0.0, 0.2538], ["H", 0.6667, 0.1667, 0.2538], ["H", 0.8333, 0.5, 0.2538], ["H", 0.0, 0.8333, 0.2538], ["H", 0.0, 0.3333, 0.2538], ["O", 0.3665, 0.4948, 0.9188], ["Ca", 0.0726, 0.9232, 0.9322], ["O", 0.1011, 0.6462, 0.7693], ["Ca", 0.8615, 0.5216, 0.9406], ["O", 0.968, 0.1532, 0.8303], ["O", 0.4961, 0.4769, 0.9666], ["O", 0.7949, 0.6038, 0.737], ["Ca", 0.2517, 0.0528, 0.7231], ["O", 0.1547, 0.6554, 0.6735], ["O", 0.4379, 0.231, 0.8529], ["Hf", 0.8599, 0.866, 0.656], ["O", 0.6175, 0.5009, 0.8123], ["O", 0.472, 0.4291, 0.7397], ["O", 0.6613, 0.8408, 0.9631], ["O", 0.3062, 0.0848, 0.7741], ["O", 0.3078, 0.4637, 0.682], ["O", 0.221, 0.1684, 0.9078], ["Ca", 0.044, 0.1608, 0.8783], ["O", 0.5029, 0.4711, 0.6274], ["Hf", 0.5079, 0.2994, 0.6559], ["Ca", 0.5074, 0.643, 0.6551], ["Ca", 0.9537, 0.7906, 0.8682], ["O", 0.0072, 0.9986, 0.6253], ["O", 0.3507, 0.1461, 0.6807], ["O", 0.6722, 0.3401, 0.6249], ["Hf", 0.6236, 0.3485, 0.8337], ["O", 0.7911, 0.3194, 0.8474], ["Hf", 0.6811, 0.9475, 0.761], ["Hf", 0.2853, 0.3983, 0.7246], ["O", 0.5012, 0.2806, 0.9183], ["Ca", 0.3443, 0.8408, 0.9408], ["Ca", 0.613, 0.6543, 0.9376], ["O", 0.8206, 0.1729, 0.626], ["O", 0.6993, 0.0498, 0.7263], ["O", 0.2016, 0.6594, 0.911], ["Hf", 0.9364, 0.4406, 0.8801], ["Ca", 0.9241, 0.1818, 0.7124], ["O", 0.893, 0.039, 0.6749], ["O", 0.0531, 0.3597, 0.8997], ["O", 0.8012, 0.1739, 0.9635], ["O", 0.4715, 0.023, 0.9057], ["O", 0.6826, 0.8369, 0.6282], ["Hf", 0.3877, 0.7738, 0.7233], ["O", 0.0919, 0.592, 0.8521], ["O", 0.1909, 0.9245, 0.882], ["O", 0.6678, 0.3415, 0.9657], ["Hf", 0.1745, 0.4935, 0.6557], ["O", 0.9973, 0.4986, 0.6256], ["O", 0.3397, 0.178, 0.6263], ["Hf", 0.3485, 0.3164, 0.9396], ["Hf", 0.9992, 0.6744, 0.6521], ["O", 0.0116, 0.8318, 0.6768], ["Ca", 0.4204, 0.3367, 0.7834], ["O", 0.5083, 0.0225, 0.9659], ["O", 0.9753, 0.4328, 0.8036], ["O", 0.1456, 0.1949, 0.7179], ["Hf", 0.8278, 0.3303, 0.6518], ["Hf", 0.3652, 0.1216, 0.8893], ["Hf", 0.1866, 0.4969, 0.9338], ["O", 0.3242, 0.1592, 0.9664], ["Ca", 0.2857, 0.7842, 0.8711], ["O", 0.8853, 0.5865, 0.8927], ["Hf", 0.6397, 0.6133, 0.7174], ["O", 0.9581, 0.7364, 0.819], ["O", 0.6465, 0.217, 0.6749], ["O", 0.999, 0.0139, 0.9649], ["O", 0.9304, 0.3987, 0.7322], ["Hf", 0.0908, 0.6666, 0.8121], ["Hf", 0.0608, 0.4355, 0.7641], ["O", 0.5694, 0.7391, 0.7403], ["O", 0.7831, 0.3063, 0.9106], ["O", 0.1623, 0.3384, 0.6264], ["O", 0.1611, 0.8204, 0.6254], ["Ca", 0.3239, 0.9127, 0.6631], ["O", 0.7002, 0.7417, 0.6838], ["O", 0.2379, 0.5614, 0.7318], ["O", 0.1621, 0.8323, 0.9642], ["O", 0.2948, 0.8481, 0.8192], ["O", 0.4973, 0.9969, 0.628], ["O", 0.1834, 0.3348, 0.9634], ["O", 0.8452, 0.6827, 0.6263], ["Ca", 0.6548, 0.9974, 0.6623], ["O", 0.6473, 0.0315, 0.8007], ["O", 0.909, 0.9381, 0.8985], ["O", 0.9087, 0.2008, 0.7726], ["Ca", 0.0318, 0.6469, 0.7188], ["O", 0.463, 0.8135, 0.6842], ["Hf", 0.8421, 0.2123, 0.8126], ["Ca", 0.0479, 0.1045, 0.7841], ["Ca", 0.8394, 0.0244, 0.9384], ["O", 0.5692, 0.2273, 0.8003], ["O", 0.9936, 0.3357, 0.6737], ["Ca", 0.7946, 0.6863, 0.7842], ["O", 0.8409, 0.9076, 0.7718], ["O", 0.0285, 0.4959, 0.9633], ["O", 0.3309, 0.6532, 0.9644], ["O", 0.3254, 0.6448, 0.6269], ["O", 0.8607, 0.5052, 0.6769], ["O", 0.5757, 0.4479, 0.6877], ["O", 0.2594, 0.8538, 0.7167], ["Ca", 0.7144, 0.3582, 0.7153], ["Ca", 0.1515, 0.1675, 0.6587], ["O", 0.8227, 0.6802, 0.9625], ["Hf", 0.6198, 0.1879, 0.9365], ["Hf", 0.4272, 0.0056, 0.792], ["O", 0.2081, 0.3551, 0.7684], ["O", 0.4553, 0.8983, 0.7608]]}, "definitions": "The barrier for holes is the channel's valence edge less the insulator's, and that for electrons is the insulator's conduction edge less the channel's. By our own rule, the glass's valence edge passes over one filled level for every 20 anions, which in oxides usually puts it 0.2 to 0.7 eV under the highest, and with nitrogen can put it further. Its conduction edge passes over up to as many empty levels that are spread over fewer than ten atoms.", "run_times": ["r²SCAN and HSE06 on the channel's crystal (8 atoms): 8 s on 16 vCPUs (Intel Xeon).", "melt, quench and vibrations of the glass with PET-MAD, 6 runs (105 atoms): 2,150 to 2,675 s each on 4 vCPUs (AMD EPYC).", "r²SCAN relaxation of the glass in the DFT code, 6 runs (105 atoms): 153 to 1,442 s each on 16 vCPUs (AMD EPYC, Intel Xeon).", "levels of the glass in the DFT code, once with HSE06 and twice with dielectric-dependent PBE0, 6 runs (105 atoms): 426 to 1,017 s each on 16 vCPUs (AMD EPYC, Intel Xeon).", "melt and quench of the insulator on the channel with PET-MAD, 10 runs (275 atoms): 620 to 1,022 s each on 16 vCPUs (AMD EPYC, Intel Xeon).", "r²SCAN relaxation of the stack in the DFT code, 10 runs (371 atoms): 249 to 514 s each on 16 vCPUs (AMD EPYC, Intel Xeon)."]}